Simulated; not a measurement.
{"material": "amorphous Si₄O₅N₂", "defect": "interstitial Ag", "method": "These results are calculated by density functional theory, in the hybrid HSE06 unless a key names another functional. The film is modelled by 6 periodic cells, with no surface, which were chosen from 32 for a low energy, a wide gap and few dangling bonds. First learned NEP potentials quenched them from the melt at about 4 K/ps and a chosen density, with springs against gas molecules, and the learned PET-MAD-S 1.6 annealed those. r²SCAN then aged each by keeping whichever of over 100 local disturbances lowered it, and r²SCAN+rVV10 relaxed it to zero stress. Plain r²SCAN then relaxed its atoms once more. Each site is a random hollow of a cell. The film only relaxes about the defect, and isn't melted or annealed with it, so an impurity that was there during growth may be bonded otherwise. The search can move the defect by a bond or more, and to another place at each charge. Our plane-wave PAW DFT code relaxed each charge at fixed volume and spin, first in r²SCAN (500 eV) from distorted starts and from the neighbouring charges' structures, and then in HSE06 (450 eV) from the best of those, at the k-point (¼, ¼, ¼), with Γ too for the band edges. Spin–orbit coupling and zero-point motion are left out. Charged cells have Kumagai and Oba's correction, and vertical levels that of Gake et al., both in our own code, with the film's dielectric constants from perturbation theory in r²SCAN, at Γ in one to three of its cells.", "known_error": "In our tests, mostly on vacancies, H and main-group guests in oxides and nitrides, a site's thermodynamic level in HSE06 moved by 0.05 eV in VASP at the same structures (root mean square), by 0.2 in a cell four times as large, and by 0.2 with 60% more starts, which moved a mean of six sites by 0.1. Most hardly moved, and a few by 1 eV or more. Those starts moved HSE06's vertical levels by 0.4 eV, and formation energies in both HSE06 and r²SCAN by 0.2, apart from two sites in Si₃N₄. Where we compared them, HSE06's gaps of such cells lay from about 1.5 eV under measured ones (SiO₂ and AlN) to about 1 over (Nb₂O₅), so whether a level near an edge is in a real film's gap isn't settled.", "check_against_measurements": "We found no measured level of an identified defect in an amorphous nitride. In HSE06, eleven vertical levels in amorphous oxides were 0.9 eV from measured absorption, photoemission and detrapping energies (root mean square), which misses our bar of 0.6, though an absorption also has the attraction that these leave out. The error in a change was 1.2 eV, against 2.1 for predicting none. HSE06's thermodynamic levels in two silicate glasses failed against redox potentials in melts: under 80% of pairs were in order, and changes were worse than predicting none. A melt compensates each charge and these cells don't, and the errors follow the defect's charge, by about 1 eV for each unit.", "warnings": ["Some of these results are doubtful; see the notes after them."], "definitions": "A level is the Fermi level at which two relaxed charges are equal in energy, whatever barrier lies between them. A vertical level keeps the atoms of its first charge, and has no attraction between electron and hole. Each method's edges are its own highest filled and lowest empty levels of the same cell with nothing added. They can be tail states, and they and the film's own traps can lie on the miscoordinated atoms that a fast quench leaves. U is the level at which a charge gains an electron less that at which it loses one. It is given only at sites where every carrier is on or beside the defect, and the spin on the Ag changes in both steps with no bond between anions made or broken, so its mean needn't be the difference of the mean levels. A carrier counts as spread if under about half of it lies in a sphere of 15 atoms' volume. So small a cell can't hold a shallow, hydrogen-like state. A state with no unpaired electron is spin-restricted. Each method has its own state of each charge, which is the lowest that it found, except that one with a spread carrier has to be 0.7 eV lower to count, and one with a carrier trapped elsewhere 0.5 eV. Charges that weren't tried can be lower, as the film itself can trap further carriers. A bond is any contact within 0.45 Å of the covalent radii's sum that no third atom bridges at over 80°. Formation energies have the Fermi level at the method's own valence edge, and exchange atoms with fcc Ag. They leave out what the glass itself gained, where undoing the defect shows a gain. If the Ag held all the change, its formal valence would be the charge. An atom's spin or share is that in its Voronoi cell.", "charges_tried": ["+2", "+1", "0", "−1"], "charges_left_out_as_too_large_for_the_cell": ["+3"], "site": "1 of 6", "place_angstrom": [6.65, 3.78, 0.97], "the_host_cells_atoms_by_number_of_bonds_in_r2scan": {"N": {"3": 20}, "O": {"2": 50}, "Si": {"4": 40}}, "structure_before_relaxing_made_from_the_r2scan_host": {"lattice_angstrom": [[11.574, -0.04, 0.203], [-0.044, 11.236, -0.075], [0.204, -0.074, 11.599]], "positions_angstrom": {"N1": [2.67, 6.9, 1.96], "N2": [1.54, 3.91, 9.04], "N3": [3.67, 4.65, 10.01], "N4": [10.98, 0.37, 2.3], "N5": [0.62, 5.3, 3.11], "N6": [0.27, 7.25, 7.81], "N7": [1.15, 5.14, 0.28], "N8": [6.5, 8.74, 4.16], "N9": [10.29, 5.96, 1.54], "N10": [2.75, 3.07, 4.61], "N11": [1.92, 1.65, 2.44], "N12": [7.87, 10.14, 11.27], "N13": [1.7, 2.28, 6.72], "N14": [1.36, 7.11, 5.52], "N15": [8.42, 1.54, 7.54], "N16": [3.26, 4.47, 2.18], "N17": [1.49, 9.8, 2.0], "N18": [11.43, 2.34, 4.51], "N19": [8.1, 7.32, 2.9], "N20": [2.43, 0.16, 0.03], "O21": [5.03, 6.6, 9.18], "O22": [5.14, 10.23, 11.0], "O23": [9.09, 9.21, 4.62], "O24": [10.49, 8.68, 2.41], "O25": [7.11, 7.86, 7.9], "O26": [2.79, 9.64, 9.6], "O27": [0.71, 4.52, 5.67], "O28": [4.56, 1.7, 6.12], "O29": [4.95, 10.43, 5.58], "O30": [8.1, 6.98, 5.73], "O31": [11.71, 1.29, 11.48], "O32": [6.52, 8.1, 10.41], "O33": [8.93, 1.25, 0.52], "O34": [4.67, 2.24, 2.72], "O35": [6.33, 2.94, 8.44], "O36": [5.36, 6.6, 2.75], "O37": [9.65, 4.29, 3.81], "O38": [0.66, 7.75, 0.39], "O39": [8.67, 1.97, 4.79], "O40": [6.57, 4.82, 10.17], "O41": [9.39, 6.57, 8.12], "O42": [7.19, 5.27, 7.56], "O43": [3.96, 11.08, 2.03], "O44": [6.07, 8.76, 1.37], "O45": [10.72, 8.95, 6.55], "O46": [6.19, 0.11, 3.42], "O47": [8.95, 7.99, 0.44], "O48": [11.11, 3.14, 2.02], "O49": [4.96, 9.07, 8.33], "O50": [9.83, 3.55, 6.44], "O51": [6.29, 0.99, 0.99], "O52": [2.81, 6.11, 7.8], "O53": [3.79, 3.86, 7.25], "O54": [8.78, 3.76, 8.95], "O55": [-0.03, 10.13, 4.14], "O56": [10.63, 6.48, 5.3], "O57": [3.46, 11.07, 7.55], "O58": [9.87, 8.58, 9.67], "O59": [10.29, 10.28, -0.01], "O60": [2.61, 8.63, 7.2], "O61": [1.62, 1.22, 9.22], "O62": [2.36, 2.65, 11.34], "O63": [7.38, 11.01, 5.55], "O64": [10.97, 2.32, 8.45], "O65": [6.02, 0.39, 7.92], "O66": [7.38, 1.24, 10.1], "O67": [10.99, 6.29, 10.4], "O68": [3.18, 8.76, 0.27], "O69": [9.99, 0.11, 6.04], "O70": [4.81, 6.0, 0.34], "Si71": [4.82, 0.29, 6.83], "Si72": [9.46, 7.47, 1.89], "Si73": [10.55, 7.19, 9.12], "Si74": [10.32, 9.93, 5.36], "Si75": [7.99, 6.66, 7.31], "Si76": [7.72, 0.6, 11.55], "Si77": [11.48, 6.28, 0.26], "Si78": [3.31, 2.71, 6.21], "Si79": [10.71, 4.64, 2.61], "Si80": [1.83, 5.39, 1.9], "Si81": [1.97, 8.3, 1.23], "Si82": [9.33, 9.21, 11.08], "Si83": [0.55, 5.83, 4.74], "Si84": [7.03, 1.47, 8.54], "Si85": [4.16, 6.0, 1.83], "Si86": [5.09, 5.49, 10.39], "Si87": [9.56, 2.81, 7.87], "Si88": [7.22, 4.23, 8.8], "Si89": [0.19, 1.89, 2.67], "Si90": [10.39, 0.54, 0.69], "Si91": [3.44, 9.58, 8.15], "Si92": [3.52, 10.02, 10.98], "Si93": [2.18, 4.1, 10.68], "Si94": [6.43, 7.84, 2.67], "Si95": [6.4, 9.29, 11.47], "Si96": [2.42, 0.09, 1.76], "Si97": [11.45, 9.98, 2.73], "Si98": [1.88, 7.21, 7.16], "Si99": [5.89, 7.92, 8.93], "Si100": [1.03, 2.44, 8.3], "Si101": [5.31, 0.81, 2.28], "Si102": [11.34, 7.48, 6.39], "Si103": [2.99, 4.64, 8.42], "Si104": [8.55, 0.85, 5.99], "Si105": [1.13, 3.0, 5.26], "Si106": [1.7, 1.26, 10.84], "Si107": [8.04, 8.01, 4.49], "Si108": [6.23, 10.35, 4.61], "Si109": [3.19, 2.88, 2.95], "Si110": [9.87, 3.07, 4.88], "Ag111": [6.65, 3.78, 0.97]}}, "gap_in_hse06_ev": 5.95, "gap_in_r2scan_ev": 4.99, "levels": [{"charges": "+2/+1", "above_valence_edge_in_hse06_ev": -0.37, "below_conduction_edge_in_hse06_ev": 6.32, "above_valence_edge_in_r2scan_ev": -0.75, "notes_on_hse06": ["Here it lies below the valence edge, so charge +2 is at best metastable.", "Here a carrier lies mainly on the film's atoms beyond the defect's first neighbours at charge +2, in a trap that the film has anyway or that the defect made."]}, {"charges": "+1/0", "above_valence_edge_in_hse06_ev": 3.66, "below_conduction_edge_in_hse06_ev": 2.29, "above_valence_edge_in_r2scan_ev": 3.0}, {"charges": "0/−1", "above_valence_edge_in_hse06_ev": 4.2, "below_conduction_edge_in_hse06_ev": 1.75, "above_valence_edge_in_r2scan_ev": 3.33}], "vertical_levels": [{"from_charge": "+1", "to_charge": "0", "above_valence_edge_in_hse06_ev": 4.95, "below_conduction_edge_in_hse06_ev": 1.0}, {"from_charge": "0", "to_charge": "+1", "above_valence_edge_in_hse06_ev": 2.22, "below_conduction_edge_in_hse06_ev": 3.72}, {"from_charge": "0", "to_charge": "−1", "above_valence_edge_in_hse06_ev": 5.66, "below_conduction_edge_in_hse06_ev": 0.29}], "u_by_charge_in_hse06_ev": {"0": 0.54}, "states_in_hse06": [{"charge": "+2", "unpaired_electrons": 1, "carriers": "some trapped elsewhere in the film", "formation_energy_in_r2scan_ev": 0.35, "correction_included_in_hse06_ev": 1.69, "bonds_of_the_added_Ag": "N at 2.39, O at 2.43 Å", "atoms_with_most_spin": [{"atom": "N10", "spin": 0.68, "from_the_added_atom_angstrom": 7.6, "bonds": "Si at 1.79, Si at 1.81, Si at 1.82 Å"}, {"atom": "N11", "spin": 0.12, "from_the_added_atom_angstrom": 6.8, "bonds": "Si at 1.78, Si at 1.80, Si at 1.80 Å"}], "other_minima": [{"uncorrected_energy_over_this_in_hse06_ev": 0.35, "unpaired_electrons": 1}], "unpaired_electrons_tried_in_either_method": [1], "starts": {"HSE06": 3, "r²SCAN": 21}, "largest_force_ev_per_angstrom": 0.049, "relaxed_positions_of_atoms_that_moved_over_0.15_angstrom": {"O27": [0.85, 4.54, 5.58], "Ag111": [8.41, 5.2, 0.02]}}, {"charge": "+1", "unpaired_electrons": 0, "carriers": "on or beside the defect", "lowest_of_the_charges_tried_at_fermi_levels": "below 3.66 eV", "formation_energy_in_r2scan_ev": -0.4, "correction_included_in_hse06_ev": 0.6, "bonds_of_the_added_Ag": "N at 2.38, O at 2.43 Å", "unpaired_electrons_tried_in_either_method": [0, 2], "starts": {"HSE06": 2, "r²SCAN": 16}, "largest_force_ev_per_angstrom": 0.021, "relaxed_positions_of_atoms_that_moved_over_0.15_angstrom": {"Ag111": [8.41, 5.2, 0.05]}}, {"charge": "0", "unpaired_electrons": 1, "carriers": "on or beside the defect", "lowest_of_the_charges_tried_at_fermi_levels": "above 3.66 eV and below 4.20 eV", "formation_energy_in_r2scan_ev": 2.6, "bonds_of_the_added_Ag": "none", "atoms_with_most_spin": [{"atom": "Ag111", "spin": 0.69}], "unpaired_electrons_tried_in_either_method": [1], "starts": {"HSE06": 1, "r²SCAN": 23}, "largest_force_ev_per_angstrom": 0.017, "relaxed_positions_of_atoms_that_moved_over_0.15_angstrom": {"Ag111": [7.54, 4.12, 1.4]}}, {"charge": "−1", "unpaired_electrons": 0, "carriers": "on or beside the defect", "lowest_of_the_charges_tried_at_fermi_levels": "above 4.20 eV", "formation_energy_in_r2scan_ev": 5.93, "correction_included_in_hse06_ev": -0.02, "bonds_of_the_added_Ag": "Si at 2.42 Å", "other_minima": [{"uncorrected_energy_over_this_in_hse06_ev": 0.22, "unpaired_electrons": 0}], "unpaired_electrons_tried_in_either_method": [0], "starts": {"HSE06": 2, "r²SCAN": 22}, "largest_force_ev_per_angstrom": 0.022, "relaxed_positions_of_atoms_that_moved_over_0.15_angstrom": {"N5": [0.77, 5.24, 3.21], "O37": [9.5, 4.23, 3.75], "O48": [10.96, 3.07, 1.95], "Si79": [9.83, 4.34, 2.11], "Ag111": [7.93, 4.2, 0.62]}}], "notes_on_the_results": {"warnings": ["HSE06 often shares a hole between two O in silica, as at five of our six sites of Al there, where spin resonance finds it on one."]}}